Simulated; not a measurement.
{"formula": "C10H8N2S", "space_group": "P-1", "property": "band gap under pressure", "method": {"name": "r²SCAN+rVV10, from cells of slightly less and more volume with the shape and atoms relaxed, at 0 K", "program": "dft", "known_error": "In our tests of r²SCAN on nine mostly stiff crystals without moments, the gap's dE/d ln V was on average 1.0 eV from the measured one and its dE/dP 7 meV per GPa, though a soft crystal's error per GPa can be many times that."}, "notes": ["Its molecules, chains or layers are only weakly bound to one another, so the modulus, and any slope per GPa, is rough.", "The remaining notes are on the crystal's structure and ground state.", "In a crystal of molecules, the gap in r²SCAN+rVV10 was typically 35 to 45% narrower than by G₀W₀ in our tests."], "caution": "Some of these results are doubtful; see the notes after them.", "values": {"gap_slope_with_pressure_meV_per_GPa": -130, "gap_slope_with_log_volume_eV": 1.58, "least_direct_gap_slope_with_log_volume_eV": 0.99, "hydrostatic_bulk_modulus_GPa": 12.2}, "structure": {"cell": {"a": 5.575, "b": 8.06, "c": 10.296, "alpha": 105.11, "beta": 105.92, "gamma": 97.87}, "sites": [["C", "2i", 0.0085, 0.4172, 0.2344], ["C", "2i", 0.0652, 0.7484, 0.5756], ["C", "2i", 0.1145, 0.9139, 0.1996], ["C", "2i", 0.1773, 0.8523, 0.0773], ["C", "2i", 0.2028, 0.4249, 0.3552], ["C", "2i", 0.2348, 0.6824, 0.7915], ["C", "2i", 0.2731, 0.765, 0.6937], ["C", "2i", 0.3862, 0.7734, 0.0852], ["C", "2i", 0.444, 0.8295, 0.3335], ["C", "2i", 0.4779, 0.2385, 0.7827], ["H", "2i", 0.0478, 0.0242, 0.8047], ["H", "2i", 0.0471, 0.4861, 0.1623], ["H", "2i", 0.0897, 0.8148, 0.4991], ["H", "2i", 0.0642, 0.8655, 0.9784], ["H", "2i", 0.3144, 0.2989, 0.7693], ["H", "2i", 0.3949, 0.5013, 0.3789], ["H", "2i", 0.4595, 0.842, 0.7091], ["H", "2i", 0.4505, 0.1781, 0.5634], ["N", "2i", 0.1694, 0.3436, 0.449], ["N", "2i", 0.2427, 0.9042, 0.3267], ["S", "2i", 0.4976, 0.699, 0.941]], "relaxed_in": "r²SCAN+rVV10", "starting_structure": "a measured one from the Crystallography Open Database"}, "ground_state": {"method": "r²SCAN+rVV10", "program": "dft", "energy_above_hull_meV_per_atom": 253, "band_gap_eV": 3.21, "magnetic_order": "none"}, "notes_on_the_results": {"notes": ["With 2% less and more volume (steps of 0.02 in ln V), and the shape and atoms relaxed, the pressure changes by +0.26 and −0.22 GPa, which is a bulk modulus of 12.2 GPa. Each 1% of volume changes a by 0.37%, b by 0.47% and c by 0.20%, and the angles too.", "The r²SCAN+rVV10 gap changes by −32 meV when squeezed and by +31 meV when stretched, so dE/d ln V is 1.58 eV and dE/dP is −129.9 meV per GPa.", "The least direct gap changes by −20 meV when squeezed and by +20 meV when stretched, so its dE/d ln V is 0.99 eV and its dE/dP is −81.0 meV per GPa.", "A slope of under 1 eV in the volume is within the method's error, so even its sign is unsure."]}, "run_times": {"this_property": ["r²SCAN+rVV10 relaxation in a fixed cell, 11 runs (42 atoms, 96 k-points): from 15 s (3 steps) to 73 s (8 steps) on 16 vCPUs, summing to 6.9 min.", "r²SCAN+rVV10 single point with band energies, 3 runs (42 atoms, 24 k-points): from 13 s (bands at 75 k-points) to 26 s (bands at 78 k-points) on 16 vCPUs, summing to 64 s.", "Together these used 2.1 vCPU-hours."]}}